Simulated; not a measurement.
{"formula": "ScTiSe3", "space_group": "C2/m", "property": "relaxed structure and formation energy", "method": {"name": "r²SCAN", "program": "dft", "known_error": "On compounds other than oxides and halides in our tests, it missed measured formation enthalpies by 0.06 eV per atom and volumes by 1.6% on average. Its competing phases and elements may have used any of our builds. Put on one zero, their energies agreed within 0.13 meV per atom in nine of ten, but about one magnetic run in fifty ended in another state."}, "notes": ["A learned potential took the relaxation's first steps, and DFT finished it. No distortion of lower symmetry was looked for, except any that an order of spins or orbitals brings, so the crystal may be unstable against one.", "The hull is built from a list of measured and predicted phases of these elements, in the same method. Most of those were relaxed by a learned potential and then loosely by DFT, which in a few left the potential's cell as it was.", "In our tests the cohesive energies of 22 transition metals missed by 0.4 eV per atom on average, and a compound carries its elements' errors in proportion.", "A label such as Se1 counts that element's sites, in the structure's order.", "Our list of phases has no other structure of this formula, so none was compared.", "r²SCAN can give a metal moments that are too large, or that the real one lacks, and can choose the wrong order."], "caution": "Some of these results are doubtful; see the notes after them.", "structure": {"cell": {"a": 6.495, "b": 11.466, "c": 6.466, "beta": 109.24}, "sites": [["Sc", "4g", 0, 0.1663, 0], ["Ti", "4h", 0, 0.3472, 0.5], ["Se", "4i", 0.2601, 0, 0.25], ["Se", "8j", 0.2426, 0.1755, 0.7367]], "relaxed_in": "r²SCAN", "before_relaxation": {"source": "a calculated one from the Alexandria database", "space_group": "C2/m", "cell": {"a": 6.453, "b": 11.314, "c": 6.478, "beta": 109.8}, "sites": [["Sc", "4g", 0, 0.1648, 0], ["Ti", "4h", 0, 0.3359, 0.5], ["Se", "4i", 0.2619, 0, 0.2559], ["Se", "8j", 0.246, 0.1675, 0.7378]]}}, "values": {"formation_energy_eV_per_atom": -1.589, "energy_above_hull_meV_per_atom": 76, "cohesive_energy_eV_per_atom": 4.85, "band_gap_eV": 0.0, "states_at_fermi_level_per_eV_per_atom": 0.17, "unenhanced_sommerfeld_coefficient_mJ_per_K2_per_mol_of_atoms": 0.39, "density_g_per_cm3": 4.82, "volume_Å3_per_atom": 22.73, "magnetic_order": "antiferromagnetic", "kind_of_order_is_decided_in_this_method": true, "net_moment_μB_per_formula_unit": 0.0, "dimensions_of_bonding": 3, "is_polar": false, "nearest_neighbours_Å": {"Ti–Se": 2.54, "Sc–Se": 2.67}, "neighbours": {"Sc": "6 Se (2 at 2.67, 2 at 2.68 and 2 at 2.70 Å) [ScSe₆ octahedron, angles 87 to 94°]", "Ti": "6 Se (2 at 2.54, 2 at 2.63 and 2 at 2.67 Å) [TiSe₆ octahedron, angles 84 to 94°]", "Se1": "2 Ti at 2.54 Å and 2 Sc at 2.70 Å", "Se2": "2 Ti at 2.63 and 2.67 Å and 2 Sc at 2.67 and 2.68 Å"}, "shortest_distances_of_other_pairs_Å": {"Ti–Ti": 3.5, "Sc–Ti": 3.76, "Sc–Sc": 3.77}, "lowest_mixture_of_other_formulas": [{"formula": "Sc2Se3", "space_group": "Fddd", "share_of_atoms": 0.5, "formation_energy_eV_per_atom": -1.97, "structure_is_from": "the Materials Project"}, {"formula": "Ti2Se3", "space_group": "P2_1/m", "share_of_atoms": 0.5, "formation_energy_eV_per_atom": -1.359, "structure_is_from": "OQMD"}], "energy_above_that_mixture_meV_per_atom": 76}, "notes_on_the_results": {"notes": ["The states at the Fermi level are averaged over about 0.1 eV. Its bands overlap so little that this average may be what gives it most of them, so they and the Sommerfeld coefficient are only rough.", "Through its 6 Se, Sc shares edges with 3 Sc and 4 Ti, and corners with 4 Ti. Through its 6 Se, Ti shares edges with 4 Sc and 3 Ti, and corners with 4 Sc.", "The formation energy is relative to hcp Sc (ferromagnetic in r²SCAN, unlike the real metal; the moments lower that metal by about 40 meV per Sc atom), ω-Ti (lower in r²SCAN than its usual form) and trigonal Se.", "It has no gap, as the valence and conduction bands overlap, by at least 0.09 eV.", "Its bands, in r²SCAN, touch or overlap only slightly, and that functional can close a real gap."]}, "run_times": {"relaxation_and_ground_state": ["The learned potential PET-MAD, first guess at the structure, which DFT may not use (10 atoms): 11 s on 4 vCPUs (AMD EPYC).", "r²SCAN single point, 2 runs (10 atoms): 18 s (36 k-points, spin-polarised) and 22 s (6×6×6 k-mesh, light settings) on 4 vCPUs (AMD EPYC).", "r²SCAN single point, 18 runs (spin-polarised): from 10 s (10 atoms, 216 k-points, light settings) to 1.9 min (40 atoms, 60 k-points, light settings) on 16 vCPUs (AMD EPYC), summing to 12 min.", "r²SCAN relaxation, 2 runs (spin-polarised): 33 s (10 atoms, 192 k-points, 7 steps) and 79 s (20 atoms, 105 k-points, 6 steps) on 16 vCPUs (AMD EPYC).", "r²SCAN single point with band energies, 3 runs (20 atoms, 256 k-points, spin-polarised): from 60 s (bands at 17 k-points) to 2.2 min (bands at 162 k-points) on 16 vCPUs (AMD EPYC), summing to 4.6 min.", "Together these used 5.1 vCPU-hours."]}}